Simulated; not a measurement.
{"formula": "Sr2CaF6", "space_group": "Immm", "property": "refractive index and optical absorption", "method": {"name": "r²SCAN by independent particles, moved to HSE06's gap, without excitons, local fields, phonons or spin–orbit coupling", "program": "dft", "known_error": "In our tests on 54 crystals with direct gaps over 1.2 eV, it missed the refractive index measured below the gap by 3% on average, while Abbe numbers were about a quarter too high, and absorption near the edge was often only half the measured."}, "notes": ["The onsets rest on HSE06's gap, which is too narrow in such halides, and leave out excitons, which lower a real edge and so take back part of that error. In our tests on five, that gap lay from 1.5 eV under the measured edge of absorption to 0.3 above it.", "The remaining notes are on the crystal's structure and ground state.", "The gap of a halide in r²SCAN is typically 25 to 35% too narrow, by our tests."], "structure": {"cell": {"a": 4.017, "b": 5.687, "c": 12.008}, "sites": [["Sr", "4i", 0, 0, 0.335], ["Ca", "2a", 0, 0, 0], ["F", "4h", 0, 0.2637, 0.5], ["F", "8l", 0, 0.243, 0.161]], "relaxed_in": "r²SCAN", "starting_structure": "a calculated one, made by putting other elements into a structure from the Materials Project or the Crystallography Open Database and relaxing it with the learned potential PET-OMat"}, "values": {"refractive_index_at_long_wavelengths": 1.46, "electronic_permittivity": 2.14, "refractive_index_at_589_nm": 1.47, "birefringence_at_long_wavelengths": 0.001, "birefringence_at_589_nm": 0.001, "abbe_number": 110, "onset_of_direct_absorption_at_1_per_μm_eV": 9.27, "onset_above_band_gap_eV": 0.2, "onset_of_direct_absorption_at_10_per_μm_eV": 9.79, "direct_absorption_at_589_nm_per_μm": 0, "efficiency_of_an_ideal_solar_cell_0.5_μm_thick_by_direct_absorption_percent": 0.0}, "ground_state": {"method": "r²SCAN", "program": "dft", "energy_above_hull_meV_per_atom": 12, "magnetic_order": "none"}, "notes_on_the_results": {"notes": ["Every transition is moved up by 1.42 eV, which makes the least direct gap 9.15 eV, as in HSE06. The band gap in HSE06 is 9.07 eV, and without phonons nothing is absorbed between the two.", "The transition across r²SCAN's least direct gap, at Γ, is weak: its Kane energy 2|p|²/m is 0.37 eV, as a mean over polarisations (0.00 along a, 1.1 along b and 0.00 along c). The first transition at that point whose mean Kane energy is 1 eV or more lies 0.12 eV higher.", "The polarisations' onsets lie close together: their spread, from where one reaches 1 per μm to where all do, is 0.01 eV.", "Up to 16 eV, the mean ε₂, smoothed, has peaks of 3.2 at 12.4 eV and 1.8 at 15.2 eV."]}, "run_times": {"this_property": ["HSE06 single point with band energies (9 atoms, 48 k-points, bands at 3 k-points): 7 s on 16 vCPUs (AMD EPYC).", "r²SCAN single point with independent-particle optics, 2 runs (9 atoms, 128 k-points): 8 s (1 k-point for the optics, 39 empty bands) and 66 s (51 empty bands) on 4 vCPUs (AMD EPYC).", "Together these used 6.8 vCPU-minutes."]}}